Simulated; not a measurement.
{"formula": "NH4AsO2", "space_group": "P2_1/c", "property": "relaxed structure and formation energy", "method": {"name": "r²SCAN+rVV10", "program": "dft", "known_error": "On molecular and organic crystals with hydrogen in our tests, none with a Hubbard U, it put 14 formation energies 0.1 eV per atom below their measured enthalpies, and made volumes 5% too small, on average. Its competing phases and elements may have used any of our builds. Put on one zero, their energies agreed within 0.13 meV per atom in nine of ten, but about one magnetic run in fifty ended in another state."}, "notes": ["The hull is built from a list of measured and predicted phases of these elements, in the same method. Most of those were relaxed by a learned potential and then loosely by DFT, which in a few left the potential's cell as it was.", "The formation energy leaves out zero-point energy, which matters with so much hydrogen, and in our tests those of compounds rich in N–H bonds lay 0.06 to 0.19 eV per atom below their measured enthalpies.", "A label such as H1 counts that element's sites, in the structure's order.", "Our list of phases has no other structure of this formula, so none was compared.", "The gap in r²SCAN+rVV10 is typically 20 to 30% too narrow, by our tests."], "values": {"formation_energy_eV_per_atom": -0.835, "energy_above_hull_meV_per_atom": 0, "cohesive_energy_eV_per_atom": 3.7, "band_gap_eV": 4.05, "gap_is_direct": false, "least_direct_gap_eV": 4.28, "density_g_per_cm3": 2.81, "volume_Å3_per_atom": 9.22, "magnetic_order": "none", "dimensions_of_bonding": 1, "is_polar": false, "nearest_neighbours_Å": {"N–H": 1.04, "H–O": 1.7, "As–O": 1.73}, "neighbours": {"N": "4 H (2 at 1.04 and 2 at 1.05 Å)", "H1 and H4": "1 N at 1.04 Å, facing 1 O at 1.82 to 1.87 Å (N–H···O 163 to 170°)", "H2 and H3": "1 N at 1.05 Å, facing 1 O at 1.70 to 1.72 Å (N–H···O 170 to 174°)", "As": "3 O (1 at 1.73, 1 at 1.82 and 1 at 1.83 Å) [AsO₃ trigonal pyramid]", "O1": "2 H at 1.70 and 1.72 Å (bonded to other atoms) and 1 As at 1.73 Å", "O2": "2 As at 1.82 and 1.83 Å (126° apart)"}, "lowest_mixture_of_other_formulas": [{"formula": "(NH4)3AsO4·3H2O", "space_group": "P2_1/c", "share_of_atoms": 0.806, "formation_energy_eV_per_atom": -0.864}, {"formula": "As2O3", "space_group": "P2_1/c", "share_of_atoms": 0.093, "formation_energy_eV_per_atom": -1.299, "structure_is_from": "the Materials Project"}, {"formula": "As", "share_of_atoms": 0.06}, {"formula": "N2", "space_group": "P4_2/mnm", "share_of_atoms": 0.042, "formation_energy_eV_per_atom": -0.047, "structure_is_from": "the Materials Project"}], "energy_above_that_mixture_meV_per_atom": -17}, "measured": ["Measured at an unlisted temperature: a = 5.355 Å, b = 4.754 Å, c = 12.313 Å and β = 90.12° (Guńka et al., CrystEngComm, 2011; COD 7215354). The relaxed volume is 5.8% smaller. In the measured cell, the relaxed fractional coordinates put every atom but H within 0.10 Å of its measured place, and every H within 0.24 Å. A measured place of H is often rough, above all where it was found with X-rays, which hardly see H and put it too near the atom that it is bonded to.", "Measured: volume 9.55 Å³/atom (100 K, diffraction)."], "structure": {"cell": {"a": 5.129, "b": 4.746, "c": 12.138, "beta": 87.51}, "sites": [["N", "4e", 0.2475, 0.2456, 0.4955], ["H", "4e", 0.0922, 0.251, 0.9433], ["H", "4e", 0.2395, 0.063, 0.5438], ["H", "4e", 0.2382, 0.0772, 0.0471], ["H", "4e", 0.422, 0.2502, 0.9493], ["As", "4e", 0.2835, 0.7236, 0.2491], ["O", "4e", 0.2346, 0.7428, 0.6099], ["O", "4e", 0.3823, 0.144, 0.7497]], "relaxed_in": "r²SCAN+rVV10", "before_relaxation": {"source": "a measured one from the Crystallography Open Database", "space_group": "P2_1/c", "cell": {"a": 5.355, "b": 4.754, "c": 12.313, "beta": 90.12}, "sites": [["N", "4e", 0.2434, 0.249, 0.4915], ["H", "4e", 0.1066, 0.244, 0.9505], ["H", "4e", 0.2427, 0.0913, 0.5305], ["H", "4e", 0.2465, 0.1034, 0.036], ["H", "4e", 0.378, 0.2481, 0.9493], ["As", "4e", 0.2936, 0.7321, 0.2435], ["O", "4e", 0.2416, 0.745, 0.6068], ["O", "4e", 0.3913, 0.1302, 0.7525]]}}, "notes_on_the_results": {"notes": ["DFT reaches this structure both by itself and after a learned potential has taken the relaxation's first steps. No distortion of lower symmetry was looked for, except any that an order of spins or orbitals brings, so the crystal may be unstable against one.", "Its volume ends 6% smaller than in the measured structure from which it began. The calculation leaves out thermal and zero-point expansion.", "Through its 3 O, As shares corners with 2 As (As–O–As 126°). That count leaves out N.", "The strongest bonds, judged by their lengths, form chains and separate NH₄ groups, and the shortest contact between those is H–O at 1.70 Å. Between atoms other than H it is N–O at 2.74 Å.", "The formation energy is relative to N₂ molecules, H₂ molecules, grey As and O₂ molecules.", "The relaxed crystal is itself among the listed phases, and the Materials Project or the COD lists a sample in its space group.", "No moments survive from a start with parallel spins.", "The band gap is indirect, from a point near k = (0.25, 0, 0.06) to a point near k = (0.5, 0.37, 0). The least direct gap lies at a point near k = (0.29, 0, 0). Here k is in the reciprocal axes of the conventional cell."]}, "run_times": {"relaxation_and_ground_state": ["The learned potential PET-MAD, first guess at the structure, which DFT may not use (32 atoms): 12 s on 4 vCPUs (Intel Xeon).", "r²SCAN+rVV10 single point, 2 runs (32 atoms, 32 k-points, spin-polarised): 6 to 10 s each on 16 vCPUs (AMD EPYC).", "r²SCAN+rVV10 relaxation, 4 runs (32 atoms): from 8 s (24 k-points, 7 steps) to 14 s (32 k-points, 10 steps) on 16 vCPUs, summing to 47 s.", "r²SCAN+rVV10 single point with band energies, 2 runs (32 atoms, 32 k-points): 9 s (bands at 27 k-points) and 10 s (bands at 84 k-points) on 16 vCPUs (AMD EPYC).", "Together these used 23 vCPU-minutes."]}}